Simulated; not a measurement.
{"formula": "BaSr2Pd9", "space_group": "R-3m", "property": "optical response and colour of a metal", "method": {"name": "r²SCAN", "program": "dft", "known_error": "In our tests on 21 metals, its reflectance near 633 nm missed the measured one by 4 percentage points in the median, but by 19 to 28 in copper, TiN and AuAl₂, and in an earlier test by 38 in VN."}, "notes": ["The spectrum is that of independent particles, without local fields or spin–orbit coupling. The free electrons' damping isn't calculated, but taken as 0.1 eV. The transitions between bands are smeared by 0.1 eV, and their lifetimes, which would smooth peaks and dips, are left out.", "A reflectance is a flat surface's at normal incidence, and the colour is that of its mirror reflection in daylight. They and ε are means over polarisations. The film is free-standing and has that mean ε, and the sunlight is AM1.5G. The sphere is far smaller than the wavelength, and a value for a range is a mean over photon energy. The dip is the lowest clear local minimum from 390 to 750 nm, and its place is only rough.", "The lowest plasmon is taken as the first energy at which ε₁ rises through zero with an ε₂ under 2, or under 5 if that zero is sharp. The strongest peak of energy loss can lie far higher. Over 8 eV ε₁ often grazes zero, so the plasmon can be many eV wide, and another zero could have counted. Its energy hasn't been tested against measurement."], "structure": {"cell": {"a": 5.518, "c": 26.879}, "sites": [["Ba", "3a", 0, 0, 0], ["Sr", "6c", 0, 0, 0.14], ["Pd", "3b", 0, 0, 0.5], ["Pd", "6c", 0, 0, 0.3323], ["Pd", "18h", 0.1661, 0.8339, 0.2494]], "relaxed_in": "r²SCAN", "starting_structure": "a calculated one from the Alexandria database"}, "values": {"unscreened_plasma_energy_of_free_electrons_eV": 2.69, "least_unscreened_plasma_energy_over_polarisations_eV": 2.0, "polarisation_of_plasmon_and_onset": "across c", "lowest_plasmon_eV": 8.48, "interband_onset_eV": null, "reflectance_percent": {"450 nm": 48, "550 nm": 56, "633 nm": 53, "650 nm": 53}, "permittivity_at_633_nm": {"ε1": 0.23, "ε2": 20}, "dip_in_reflectance": {"wavelength_nm": 690, "reflectance_percent": 52}, "interband_ε2": {"0.5 eV": 47, "0.75 eV": 32, "1 eV": 33, "1.25 eV": 29, "1.5 eV": 23, "2 eV": 20, "3 eV": 11, "5 eV": 5.6}, "colour_CIELAB": {"L*": 79, "a*": -3, "b*": 5, "C*": 6}, "sunlight_absorbed_by_an_opaque_piece_percent": 44, "daylight_through_a_10_nm_film_percent": 25, "width_of_hyperbolic_range_eV": 0.0, "absorption_of_a_small_sphere_in_water_um2_per_um3": {"400 to 700 nm": 18, "700 to 1350 nm": 5.9}, "mean_interband_ε2_from_800_to_2500_nm": 31}, "ground_state": {"method": "r²SCAN", "program": "dft", "energy_above_hull_meV_per_atom": 0, "magnetic_order": "none"}, "notes_on_the_results": {"notes": ["The free electrons' plasma energy is 2.69 eV (3.0 across c and 2.0 along c). The plasmon is given for light polarised across c, where the crystal conducts best. That polarisation's ε₁ first rises through zero at 0.68 eV, but with an ε₂ of 34 that is too damped to count as a plasmon. The lowest zero that is sharp, or has little loss, is the plasmon at 8.48 eV. By axis, the lowest plasmons are: none under 8 eV (a zero at 0.68 eV is too damped) across c and 7.74 eV (a zero at 0.23 eV is too damped) along c.", "For light polarised across c, the ε₂ of the transitions between bands is already over 1 at 0.3 eV, the lowest energy that is looked at, so no onset is given. A clear window, in which it stays under 1 just above the plasmon, is looked for only where the plasmon lies under 5 eV.", "At 633 nm, by axis, ε is 2.8 + 18i across c and −4.9 + 25i along c. Depending on the polarisation, it reflects 50% across c and 61% along c, a contrast of 11 points.", "The absorption of a small sphere of it in water has no strong, clear peak between 0.5 and 5 eV, but rises to 80 μm² per μm³ by 5 eV. The sphere's plasmon needs ε₁ near −3.5 and a small ε₂.", "From 0.91 eV to 1.52 eV, ε₁ is negative for one polarisation and positive for another, and that is the widest of several such stretches. But to count as hyperbolic it has to be larger in size than ε₂ in both, and no such range is 0.05 eV wide. Within that stretch it comes nearest at 1.24 eV, where ε is −5.4 + 24i across c and 15 + 39i along c."]}, "run_times": {"this_property": ["r²SCAN single point with independent-particle optics (12 atoms, 256 k-points, 226 bands, k·p interpolation between the k-points): 8.3 min on 4 vCPUs (Intel Xeon)."]}}